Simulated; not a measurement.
{"formula": "C14H10O2N2Cl2", "space_group": "P-1", "property": "Bader charges", "method": {"name": "r²SCAN+rVV10, with Bader's analysis of the density", "program": "our DFT code", "known_error": "In our tests on over 100 crystals, our DFT code's and VASP's mean charges of an element differed by 0.01 e in the median, and by about 0.3 e at most, in perchlorates, where our DFT code's match a calculation with all the electrons."}, "notes": ["Sites are numbered by element in the order of the structure's list, and are given only where an element's atoms differ by 0.05 e or more.", "A Bader charge is not an oxidation state: in a salt it's usually smaller, and in an alloy it also counts how the atoms share the space.", "Our own script averages the atoms' charges, and gives any maximum of the density on a bond between two like atoms of a non-metal or metalloid to those atoms.", "The remaining notes are on the crystal's structure and ground state.", "In a crystal of molecules, the gap in r²SCAN+rVV10 was typically 35 to 45% narrower than by G₀W₀ in our tests."], "values": {"mean_charges_e": {"C": 0.22, "H": 0.17, "O": -1.25, "N": -0.91, "Cl": -0.24}, "charges_of_unlike_sites_e": {"C1": -0.03, "C2": 0.01, "C3": -0.02, "C4": 0.02, "C5": 1.52, "C6": -0.02, "C7": 0.05, "H1": 0.06, "H2": 0.55, "H3": 0.06, "H4": 0.08, "H5": 0.1}, "mean_basin_volumes_Å3": {"C": 10.1, "H": 5.6, "O": 16.2, "N": 12.0, "Cl": 29.7}}, "structure": {"cell": {"a": 4.79, "b": 5.787, "c": 11.512, "alpha": 91.98, "beta": 84.92, "gamma": 90.97}, "sites": [["C", "2i", 0.064, 0.2986, 0.3336], ["C", "2i", 0.0783, 0.3479, 0.8093], ["C", "2i", 0.1329, 0.4955, 0.1533], ["C", "2i", 0.1452, 0.5474, 0.6268], ["C", "2i", 0.1679, 0.1749, 0.8902], ["C", "2i", 0.2065, 0.3211, 0.224], ["C", "2i", 0.2129, 0.3708, 0.6972], ["H", "2i", 0.1157, 0.1616, 0.3897], ["H", "2i", 0.2471, 0.9102, 0.0483], ["H", "2i", 0.2395, 0.5115, 0.0669], ["H", "2i", 0.2541, 0.5623, 0.5409], ["H", "2i", 0.3721, 0.2026, 0.1937], ["O", "2i", 0.4163, 0.1275, 0.8972], ["N", "2i", 0.0371, 0.9219, 0.0392], ["Cl", "2i", 0.4583, 0.1726, 0.6376]], "relaxed_in": "r²SCAN+rVV10", "starting_structure": "a measured one from the Crystallography Open Database"}, "ground_state": {"method": "r²SCAN+rVV10", "program": "our DFT code", "energy_above_hull_meV_per_atom": 313, "magnetic_order": "none"}, "notes_on_the_results": {"notes": ["The remaining notes are on the crystal's structure and ground state.", "Its volume ends 7% smaller than in the measured structure from which it began. The calculation leaves out thermal and zero-point expansion."]}, "run_times": {"this_property": ["Our DFT code, r²SCAN+rVV10 single point with Bader charges (30 atoms, 128 k-points): 21 s on 16 vCPUs (Intel Xeon)."]}}